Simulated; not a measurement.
{"series": "Al(CH3)2BrCl*, on the clean faces of conductors", "what_changes": "the face", "about": "These values are gathered from the members' own records, and the series may have further members that aren't given here. A pair of members is compared in the methods that have both. The methods disagree on it if two put it in opposite orders, each by more than any stated margin, and it's otherwise too close to tell if one is within that margin. Signs are counted likewise. A percentage is null where the mean size is within the margin. Agreement between methods doesn't show that they're right.", "quantities": [{"quantity": "the energy of Al(solid) + HBr(g) + 2 CH4(g) + HCl(g) → Al(CH3)2BrCl* + 2 H2(g), in eV", "methods_and_checks": ["Plane-wave PAW DFT. rev-vdW-DF2 made the structures and vibrations, from starts that learned potentials proposed, and r²SCAN+rVV10, optB88-vdW and RPBE are single points on those structures. optB88-vdW is close kin to rev-vdW-DF2, so their agreement shows little, and RPBE has no dispersion, so it binds large fragments too weakly. A star marks what is adsorbed. Each fragment is alone in its cell on a clean face, where a film that grows is crowded and rough. Energies are electronic, with no zero-point energy unless they say so. Against 9 binding energies of H, O and small molecules on Ru, Rh and Ir, derived from measurements, the mean absolute error was 0.33 eV (29% of the mean size) in rev-vdW-DF2, 0.49 (43%) in r²SCAN+rVV10, 0.33 (29%) in optB88-vdW and 0.29 (25%) in RPBE. In rev-vdW-DF2, all of them were too strong. RPBE's error is mostly that of NH₃ and two alkanes, which it binds too weakly or not at all. In rev-vdW-DF2, 7 differences between them of over 0.2 eV (0.61 on average) were 25% off, and 100% had the right sign. So rev-vdW-DF2 missed our pass mark (0.2 eV and 25%, with differences under 50% off and 85% right in sign). Trends between faces are barely tested. No measured case had a halogen, a precursor or a large ligand, or was on Mo or a compound. In all 26 whole reactions that were checked against tabulated enthalpies (of metal halides, carbonyls and RuO₄), all four methods put the way from the gaseous precursor to the film too far uphill, by a mean 1.6 to 1.9 eV a molecule (47% to 57% of the mean size). Their spread doesn't show this error, and how it's shared among the steps is unknown."], "members": [{"member": "Al₃Sc(111)", "rev-vdW-DF2": -2.73, "r²SCAN+rVV10": -2.75, "optB88-vdW": -3.12, "RPBE": -1.47}, {"member": "Al₃Ta(110)", "rev-vdW-DF2": -2.81, "r²SCAN+rVV10": -2.83, "optB88-vdW": -3.2, "RPBE": -1.73}, {"member": "Al₃Ti(110)", "rev-vdW-DF2": -2.49, "r²SCAN+rVV10": -2.5, "optB88-vdW": -2.89, "RPBE": -1.43}, {"member": "D0₂₃-ZrAl₃(110)", "rev-vdW-DF2": -2.76, "r²SCAN+rVV10": -2.84, "optB88-vdW": -3.15, "RPBE": -1.73}, {"member": "γ-TiAl(110)", "rev-vdW-DF2": -2.49, "r²SCAN+rVV10": -2.53, "optB88-vdW": -2.89, "RPBE": -1.5}], "agreement": {"margin": 0.05, "all methods but RPBE": {"on_each_member's_sign": {"agree": 5, "disagree": 0}, "on_each_pair's_order": {"agree": 7, "disagree": 0, "too_close_to_tell": 3}}, "all methods": {"on_each_member's_sign": {"agree": 5, "disagree": 0}, "on_each_pair's_order": {"agree": 5, "disagree": 0, "too_close_to_tell": 5}}, "r²SCAN+rVV10 against rev-vdW-DF2": {"on_each_member's_sign": {"agree": 5, "disagree": 0}, "on_each_pair's_order": {"agree": 7, "disagree": 0, "too_close_to_tell": 3}, "mean_difference": -0.034, "mean_absolute_difference_as_percent_of_the_mean_size": 1.3, "mean_absolute_difference_in_changes_between_members_as_percent_of_their_mean_size": 17.6}, "optB88-vdW against rev-vdW-DF2": {"on_each_member's_sign": {"agree": 5, "disagree": 0}, "on_each_pair's_order": {"agree": 7, "disagree": 0, "too_close_to_tell": 3}, "mean_difference": -0.394, "mean_absolute_difference_as_percent_of_the_mean_size": 14.8, "mean_absolute_difference_in_changes_between_members_as_percent_of_their_mean_size": 3.3}, "RPBE against rev-vdW-DF2": {"on_each_member's_sign": {"agree": 5, "disagree": 0}, "on_each_pair's_order": {"agree": 5, "disagree": 0, "too_close_to_tell": 5}, "mean_difference": 1.08, "mean_absolute_difference_as_percent_of_the_mean_size": 40.8, "mean_absolute_difference_in_changes_between_members_as_percent_of_their_mean_size": 64.8}}}]}